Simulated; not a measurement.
{"formula": "ScW", "space_group": "P4/nmm", "property": "electric field gradients and quadrupole couplings", "method": {"name": "r²SCAN", "program": "dft", "known_error": "In our tests on 74 crystals, 83 quadrupole couplings of various elements lay typically 10% from the measured ones, and within 25% four times in five, though small ones can be far off."}, "notes": ["The gradients are for atoms at rest. Vzz is the tensor's principal value of largest size. A coupling is the size of eQVzz/h, for the isotope's tabulated quadrupole moment Q (Stone, IAEA, INDC(NDS)-0833, 2021).", "Spin–orbit coupling is left out, which can move the gradients at and beside W. In our tests it moved some heavy elements' by next to nothing, and Bi's in Bi₂Se₃ by over half.", "We haven't compared a gradient at W with measurement, so the known error doesn't cover it."], "caution": "Some of these results are doubtful; see the notes after them.", "structure": {"origin_choice": 2, "cell": {"a": 3.233, "c": 7.572}, "sites": [["Sc", "2c", 0.25, 0.25, 0.1739], ["W", "2c", 0.25, 0.25, 0.5916]], "relaxed_in": "r²SCAN", "starting_structure": "a calculated one from the Alexandria database"}, "values": {"sites": {"Sc": {"Vzz_1e21_V_per_m2": 0.49, "asymmetry": 0.0, "Vzz_axis": "along c (towards a neighbouring W)", "isotope": "45Sc", "quadrupole_coupling_size_MHz": 2.62, "highest_NQR_line_MHz": 0.562}, "W": {"Vzz_1e21_V_per_m2": 19.6, "asymmetry": 0.0}}}, "ground_state": {"method": "r²SCAN", "program": "dft", "energy_above_hull_meV_per_atom": 141, "magnetic_order": "none"}, "notes_on_the_results": {"notes": ["At W, a coarser mesh of k-points may change the gradient by up to a quarter, or by 0.04 × 10²¹ V/m² where it is small."]}, "run_times": {"this_property": ["r²SCAN single point with electric field gradients (4 atoms, 12,500 k-points): 10 s on 16 vCPUs (AMD EPYC).", "r²SCAN single point with electric field gradients (4 atoms, 5,054 k-points): 13 s on 4 vCPUs (AMD EPYC).", "Together these used 3.5 vCPU-minutes."]}}